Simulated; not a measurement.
{"formula": "Y2Pd6B", "space_group": "Fm-3m", "property": "plasma frequency and Fermi velocity", "method": {"name": "r²SCAN", "program": "The DFT code and BoltzTraP2 26.3.1", "known_error": "In our tests on 28 metals, its plasma frequencies missed the measured ones by 13% in the median and were mostly too high, most of all in the magnets Fe and FeSn, at 1.7 and 2.6 times the measured."}, "notes": ["BoltzTraP2 interpolated the bands from 145 irreducible k-points. The sums over the Fermi surface are at 300 K, without spin–orbit coupling. The plasma frequency is Drude's, unscreened. All electrons are taken to have one mean free path λ, which isn't calculated. Correlations that make electrons heavier are left out."], "values": {"plasma_frequency_eV": 2.34, "rms_fermi_velocity_1e5_m_per_s": 1.65, "resistivity_times_mean_free_path_1e-16_ohm_m2": 17.3}, "structure": {"cell": {"a": 8.352}, "sites": [["Y", "8c", 0.25, 0.25, 0.25], ["Pd", "24e", 0.2561, 0, 0], ["B", "4a", 0, 0, 0]], "relaxed_in": "r²SCAN", "starting_structure": "a calculated one from the Open Quantum Materials Database"}, "ground_state": {"method": "r²SCAN", "program": "dft", "energy_above_hull_meV_per_atom": 5, "magnetic_order": "none"}, "notes_on_the_results": {"notes": ["On their own k-mesh, these sums have 1.24 states per eV and atom at the Fermi level.", "The remaining notes are on the crystal's structure and ground state.", "The crystal lies 5 meV per atom above another structure of this formula, one from Alexandria in space group R-3m, which starts out like this one and relaxes to a lower minimum."]}, "run_times": {"this_property": ["r²SCAN single point with band energies, 3 runs (9 atoms, 7×7×7 k-mesh): from 10 s (bands at 29 k-points) to 16 s (bands at 145 k-points) on 4 vCPUs (AMD EPYC), summing to 38 s.", "r²SCAN single point with band energies, 2 runs (9 atoms, 7×7×7 k-mesh, bands at 320 k-points): 11 to 15 s each on 16 vCPUs (AMD EPYC).", "BoltzTraP2, band interpolation and Boltzmann transport, 3 runs (9 atoms, 4 bands): from 6 s (29 irreducible k-points) to 7 s (145 irreducible k-points) on 4 vCPUs (AMD EPYC), summing to 20 s.", "Together these used 11 vCPU-minutes."]}}